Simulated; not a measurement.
{"formula": "RbKGa3", "space_group": "I4/mmm", "property": "orbital make-up of the electronic states", "method": {"name": "r²SCAN, with Löwdin's projections of the states", "program": "our DFT code", "known_error": "In our tests on 61 crystals, our DFT code and VASP agreed within 0.05 eV on a centre and 1 point on a share nine times in ten, but another choice of orbitals often changes a share by 10 to 60% of itself, and typically moves a centre by 0.1 eV, or by 0.3 for an early metal's d and 0.7 for a metal's p."}, "notes": ["Our DFT code projects the states on free atoms' orbitals, made orthogonal by Löwdin's method, and our own script averages over energy, so counts and shares are approximate.", "A shell's centre is the mean energy of the middle 80% of its filled states, over all its element's atoms, and its marks are the means around their 10% and 90% points. Its count includes its share of the bonds, so a formally empty shell has one too.", "Energies are from the valence-band top, and states are counted down to −17 eV. A shell may have gaps between its marks, so its centre is a mean and needn't be a level. Weight in a distant band can pull a mark far out, and the centre too.", "The shares of the highest filled and the lowest empty state are means over any states that are degenerate with them. Those within 0.3 eV can differ, since a flatter band nearby can outweigh that state.", "The rest of the states lies in shells that aren't named, such as most elements' outer s, or in no orbital, as between the atoms. Most metals' empty p shells aren't projected on, so their neighbours' counts and shares take in part of that weight.", "These states are calculated without spin–orbit coupling, which would split Rb 4p."], "caution": "The crystal's structure or ground state is in some doubt; see the notes after the results.", "structure": {"cell": {"a": 6.127, "c": 15.174}, "sites": [["Rb", "4e", 0, 0, 0.3884], ["K", "4d", 0, 0.5, 0.25], ["Ga", "4e", 0, 0, 0.1345], ["Ga", "8i", 0.2933, 0, 0]], "relaxed_in": "r²SCAN", "starting_structure": "a calculated one from the Open Quantum Materials Database"}, "values": {"filled_shells": {"Rb 4p": {"electrons_per_atom": 6.0, "centre_eV": -12.91, "lower_mark_eV": -13.3, "upper_mark_eV": -12.6}, "K 3p": {"electrons_per_atom": 6.0, "centre_eV": -15.78, "lower_mark_eV": -15.8, "upper_mark_eV": -15.7}, "Ga 4s": {"electrons_per_atom": 1.1, "centre_eV": -5.84, "lower_mark_eV": -9.7, "upper_mark_eV": -2.6}, "Ga 4p": {"electrons_per_atom": 2.3, "centre_eV": -2.5, "lower_mark_eV": -7.6, "upper_mark_eV": -0.5}}, "shares_within_0.3_eV_of_the_valence_band_top_percent": {"Ga 4p": 82, "Ga 4s": 5, "the rest": 13}, "shares_within_0.3_eV_of_the_conduction_band_bottom_percent": {"Ga 4p": 52, "Ga 4s": 14, "the rest": 34}, "shares_of_the_highest_filled_state_percent": {"Ga 4p": 86, "Ga 4s": 5, "the rest": 10}, "shares_of_the_lowest_empty_state_percent": {"Ga 4p": 42, "Ga 4s": 19, "the rest": 39}}, "ground_state": {"method": "r²SCAN", "program": "our DFT code", "energy_above_hull_meV_per_atom": 2, "magnetic_order": "none"}, "notes_on_the_results": {"notes": ["The highest energy at which Rb 4p holds most of the states is −12.61 eV, and the next band begins 2.60 eV above that. The highest energy at which K 3p holds most of the states is −15.71 eV, and the next band begins 0.30 eV above that.", "The remaining notes are on the crystal's structure and ground state.", "In r²SCAN, a gap as narrow as this crystal's is often half the real one, or less."]}, "run_times": {"this_property": ["Our DFT code, r²SCAN single point with density of states (10 atoms, 5×5×5 k-mesh, 10×10×10 k-mesh for the density of states): 34 s on 16 vCPUs (Intel Xeon)."]}}